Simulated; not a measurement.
{"material": "amorphous SiO₂/largely crystalline HfO₂ with an oxide layer of 75% Ti and 25% Lu", "family": "dipole layers between amorphous silica and largely crystalline hafnia", "design": {"dopant": "Ti", "codopant": "Lu", "share": 25}, "added_cations_1e14_per_cm2": {"Lu": 1.81, "Ti": 5.44}, "method": "Learned potentials made this structure. NEP89 quenched the two films, and PET-MAD relaxed them, and then, with every mass set to 25 u, melted the middle of the stack at 5000 K, held it at 3200 K for 4.5 ps, cooled it to 1400 K in 9 ps and then to 100 K, and relaxed it. r²SCAN at 500 eV (PAW, Γ point, dipole correction) then relaxed it for up to 12 steps, towards 0.12 eV/Å. Atoms tagged 0 stayed where the potentials put them, and those tagged 2 moved as one body. The undoped stacks' and crystalline oxides' values were calculated beforehand in the DFT code, with the same PAW files. A threshold shift is the vacuum step of a blank, which is the same stack with a layer of HfO₂, less this stack's.", "check_against_measurements": "This method missed its check: for six elements, differences between mean shifts were 0.32 V off, where 0.25 was allowed and predicting no change gives 0.44. That supports a large change's direction, and not its size. The other quantities are unchecked. No measured shift was compared for Lu. Measured with Ti alone, in other stacks: about +0.25 V for 1 nm of its oxide (Maeng et al., Applied Physics Letters 96, 082905, 2010).", "limits": "There is no silicon channel, gate metal or fixed charge, and the layer was put at the interface by hand. The potentials have no explicit long-range electrostatics. PET-MAD's energies favour large dipoles more than r²SCAN's do, so it probably exaggerates differences between layers. The slab's free faces can set its gap. The melt's height is fixed by an assumed volume for each oxide, which the added thickness mostly repeats.", "note": "This is one small glass. Its step scatters from glass to glass by 0.6 to 1.2 V, depending on the layer, so only the mean of many is a prediction. A state's shares are as the DFT code divides it among the atoms, and another division would give other shares.", "zero_of_the_shifts": "The blank only adds HfO₂ to HfO₂, which should shift nothing, yet its vacuum step lies 0.26 ± 0.05 V from that of the stack with no layer, for an unknown cause. So the zero of these shifts is unsure by about that much, and those from the blank were mostly more negative than the measured ones. This layer's mean shift is negative from the blank and positive from the stack with no layer, so the calculation doesn't show which way it moves a threshold.", "threshold_shift_of_all_cells_V": {"mean": -0.099, "standard_error": 0.064, "cells": 126, "mean_from_the_stack_with_no_layer": 0.167}, "r2SCAN": {"vacuum_step_hafnia_less_silica_eV": -1.149, "slab_gap_eV": 3.079, "highest_filled_state_shares": {"O": 0.95, "Si": 0.0, "Hf": 0.04, "Ti": 0.0, "Lu": 0.0}, "lowest_empty_state_shares": {"O": 0.2, "Si": 0.0, "Hf": 0.02, "Ti": 0.78, "Lu": 0.0}, "threshold_shift_V": -0.221, "largest_force_left_eV_per_angstrom": 0.056, "dopants": {"Lu": {"effective_coordination_number": 5.02, "oxygen_bond_angstrom": 2.218, "share_of_its_oxygens_on_Si": 0.5, "share_of_its_oxygens_on_Hf": 0.5}, "Ti": {"effective_coordination_number": 4.89, "oxygen_bond_angstrom": 1.903, "share_of_its_oxygens_on_Si": 0.17, "share_of_its_oxygens_on_Hf": 0.7}}, "Si_O_Si_bridges": 44, "oxygens_on_one_Si": 8, "O_O_bonds": 0}, "structure_from_the_learned_potentials": {"cell_angstrom": [10.5, 10.5, 29.0], "elements": "O O Si O O O O Si Si O O Si O O O Si O O Si Si Si O O Si O O O Si O O Si Si O O O O O Si Si O O O Si Si O O Si O O Si O O O O O O O O O Si O Si Si O O O O Si Si O O Si Hf O O O Hf Hf O O O Hf O Hf O Hf Hf O O Hf Hf O O O O Hf O O O O Hf Hf O Hf Hf O O O O O O O O O Hf Hf Hf Hf O O O O O Hf O O Hf O O O O Hf O O O Hf Hf O O O Hf O O O O O O O O Ti O O Ti Ti Ti O O O O O Lu O O O Ti Ti Lu", "tags": "10001011101011000110110111110011001110110101000100010101111001010000100011221212111121222222212221121212211211221112122212211111111212221122122111111111111111111111111", "positions_angstrom": [[9.559, 2.851, 10.382], [0.514, 7.755, 8.037], [7.578, 5.099, 6.076], [5.448, 2.96, 7.43], [10.329, 0.579, 11.467], [6.96, 9.418, 5.858], [9.144, 7.838, 11.697], [9.304, 3.544, 11.842], [2.555, 0.615, 9.416], [1.35, 4.02, 5.491], [9.128, 5.156, 11.868], [0.034, 3.964, 6.476], [1.239, 1.54, 9.479], [4.371, 9.182, 12.537], [3.249, 5.728, 5.721], [6.077, 6.374, 8.329], [7.47, 6.648, 5.502], [9.826, 6.261, 9.705], [10.22, 1.39, 10.037], [3.808, 7.034, 6.486], [6.43, 2.505, 11.9], [7.975, 2.769, 12.457], [5.039, 7.69, 5.657], [10.103, 0.09, 13.046], [0.378, 6.841, 15.529], [7.588, 9.664, 10.514], [6.387, 1.538, 10.585], [4.983, 4.964, 10.704], [6.71, 7.757, 7.762], [0.316, 5.029, 7.667], [6.423, 0.066, 9.798], [1.249, 3.427, 13.808], [4.504, 6.445, 7.859], [2.979, 3.756, 7.562], [0.04, 3.218, 12.769], [2.91, 0.162, 10.926], [7.581, 3.885, 18.324], [4.164, 3.02, 8.387], [9.899, 6.479, 11.3], [8.509, 10.136, 12.918], [4.05, 3.232, 5.239], [1.981, 5.99, 9.431], [5.555, 2.891, 5.823], [7.962, 8.926, 11.927], [9.461, 0.794, 8.67], [3.743, 1.508, 8.795], [9.966, 0.881, 7.14], [5.082, 9.673, 10.006], [0.534, 10.145, 6.827], [2.902, 4.169, 5.971], [2.411, 9.718, 8.567], [5.949, 6.034, 9.926], [6.595, 4.036, 5.311], [5.779, 1.736, 13.166], [0.008, 2.388, 6.863], [6.807, 8.282, 12.792], [3.015, 8.052, 10.65], [3.721, 5.716, 11.503], [8.439, 1.937, 16.396], [0.559, 6.25, 8.678], [9.084, 4.483, 5.91], [3.877, 9.358, 11.064], [1.488, 8.949, 7.481], [4.348, 3.91, 9.691], [8.576, 0.774, 6.33], [6.12, 1.372, 5.648], [6.996, 5.216, 7.611], [7.029, 0.372, 6.584], [2.416, 6.592, 10.877], [2.605, 8.134, 6.595], [6.599, 0.377, 8.209], [6.583, 7.89, 6.138], [1.59, 9.196, 18.432], [2.001, 9.43, 16.152], [6.552, 5.554, 23.753], [1.633, 0.306, 21.947], [4.154, 3.85, 19.676], [2.744, 9.053, 22.229], [5.064, 6.878, 14.534], [9.41, 3.805, 21.749], [3.08, 2.119, 20.155], [9.292, 3.977, 19.554], [3.378, 1.94, 15.87], [6.425, 9.384, 17.448], [4.109, 2.056, 23.718], [0.164, 5.692, 17.197], [0.157, 0.303, 23.335], [4.163, 0.307, 21.753], [9.358, 2.056, 23.709], [2.747, 2.056, 22.238], [7.994, 5.554, 22.226], [9.356, 5.559, 23.705], [6.553, 9.049, 23.754], [5.527, 5.663, 19.419], [1.3, 2.054, 23.761], [5.408, 0.301, 23.338], [4.16, 3.803, 21.754], [7.758, 0.179, 18.2], [0.173, 5.479, 19.552], [6.879, 3.802, 21.947], [4.269, 7.37, 19.69], [5.407, 7.301, 23.332], [5.986, 2.57, 16.082], [5.408, 3.802, 23.339], [7.995, 2.053, 22.231], [6.413, 7.37, 17.54], [3.109, 5.569, 20.156], [1.63, 3.804, 21.948], [2.912, 9.022, 20.091], [9.921, 1.092, 14.32], [9.407, 7.303, 21.742], [6.88, 0.303, 21.944], [8.133, 5.671, 20.076], [0.782, 3.522, 15.334], [4.322, 0.522, 19.546], [0.155, 3.804, 23.337], [5.446, 8.854, 14.135], [2.744, 5.556, 22.232], [1.299, 5.557, 23.755], [9.411, 0.308, 21.747], [4.718, 8.882, 16.235], [4.158, 7.302, 21.748], [6.552, 2.05, 23.758], [6.911, 2.031, 17.799], [6.908, 9.866, 15.378], [5.584, 2.204, 19.457], [9.308, 0.059, 19.582], [5.254, 0.56, 17.507], [10.312, 3.682, 17.802], [5.841, 4.015, 11.699], [3.318, 7.434, 17.959], [0.155, 7.304, 23.329], [4.355, 3.819, 14.267], [1.626, 7.304, 21.937], [4.11, 9.052, 23.704], [7.994, 9.053, 22.224], [4.628, 6.824, 16.533], [0.598, 7.462, 18.072], [6.878, 7.303, 21.936], [1.301, 9.051, 23.754], [9.676, 7.265, 19.654], [9.359, 9.055, 23.699], [4.108, 5.557, 23.709], [8.666, 2.02, 19.968], [3.668, 3.675, 17.796], [5.365, 9.152, 19.289], [4.246, 0.123, 14.537], [0.236, 9.062, 19.947], [8.837, 6.274, 17.736], [3.948, 1.944, 14.072], [2.912, 0.254, 18.125], [0.536, 9.353, 13.502], [3.442, 5.656, 14.051], [4.537, 3.723, 16.226], [6.991, 5.652, 18.264], [0.994, 6.6, 11.702], [2.629, 7.386, 14.023], [5.756, 5.104, 16.814], [2.295, 2.194, 13.416], [0.161, 0.276, 18.058], [7.666, 1.208, 14.579], [3.267, 5.438, 15.854], [2.0, 4.808, 13.415], [8.242, 8.859, 20.03], [1.287, 8.237, 14.796], [3.624, 0.083, 16.335], [10.492, 1.913, 16.481]]}, "structure_after_r2SCAN": {"cell_angstrom": [10.5, 10.5, 29.0], "elements": "O O Si O O O O Si Si O O Si O O O Si O O Si Si Si O O Si O O O Si O O Si Si O O O O O Si Si O O O Si Si O O Si O O Si O O O O O O O O O Si O Si Si O O O O Si Si O O Si Hf O O O Hf Hf O O O Hf O Hf O Hf Hf O O Hf Hf O O O O Hf O O O O Hf Hf O Hf Hf O O O O O O O O O Hf Hf Hf Hf O O O O O Hf O O Hf O O O O Hf O O O Hf Hf O O O Hf O O O O O O O O Ti O O Ti Ti Ti O O O O O Lu O O O Ti Ti Lu", "tags": "10001011101011000110110111110011001110110101000100010101111001010000100011221212111121222222212221121212211211221112122212211111111212221122122111111111111111111111111", "positions_angstrom": [[9.596, 2.85, 10.346], [0.514, 7.755, 8.037], [7.578, 5.099, 6.076], [5.448, 2.96, 7.43], [10.361, 0.535, 11.415], [6.96, 9.418, 5.858], [9.202, 7.816, 11.667], [9.387, 3.518, 11.822], [2.571, 0.603, 9.421], [1.35, 4.02, 5.491], [9.23, 5.129, 11.907], [0.034, 3.964, 6.476], [1.261, 1.537, 9.468], [4.367, 9.083, 12.517], [3.249, 5.728, 5.721], [6.077, 6.374, 8.329], [7.47, 6.648, 5.502], [9.839, 6.227, 9.713], [10.244, 1.383, 10.015], [3.808, 7.034, 6.486], [6.514, 2.495, 11.87], [8.052, 2.754, 12.431], [5.039, 7.69, 5.657], [10.171, 0.022, 12.986], [0.476, 6.778, 15.442], [7.66, 9.653, 10.461], [6.462, 1.536, 10.554], [5.034, 4.947, 10.692], [6.71, 7.757, 7.762], [0.316, 5.029, 7.667], [6.473, 0.059, 9.792], [1.374, 3.34, 13.706], [4.504, 6.445, 7.859], [2.979, 3.756, 7.562], [0.143, 3.124, 12.693], [2.943, 0.126, 10.917], [7.686, 3.782, 18.233], [4.164, 3.02, 8.387], [9.962, 6.454, 11.303], [8.569, 10.082, 12.876], [4.05, 3.232, 5.239], [1.993, 5.974, 9.404], [5.555, 2.891, 5.823], [8.016, 8.896, 11.866], [9.461, 0.794, 8.67], [3.743, 1.508, 8.795], [9.966, 0.881, 7.14], [5.139, 9.67, 10.023], [0.534, 10.145, 6.827], [2.902, 4.169, 5.971], [2.411, 9.718, 8.567], [5.982, 6.033, 9.921], [6.595, 4.036, 5.311], [5.871, 1.69, 13.115], [0.008, 2.388, 6.863], [6.838, 8.247, 12.689], [3.075, 8.021, 10.563], [3.772, 5.704, 11.47], [8.535, 1.84, 16.314], [0.559, 6.25, 8.678], [9.084, 4.483, 5.91], [3.912, 9.322, 11.041], [1.488, 8.949, 7.481], [4.381, 3.902, 9.688], [8.576, 0.774, 6.33], [6.12, 1.372, 5.648], [6.996, 5.216, 7.611], [7.029, 0.372, 6.584], [2.465, 6.575, 10.837], [2.605, 8.134, 6.595], [6.599, 0.377, 8.209], [6.583, 7.89, 6.138], [1.702, 9.097, 18.363], [2.1, 9.337, 16.06], [6.706, 5.468, 23.656], [1.787, 0.22, 21.85], [4.251, 3.769, 19.582], [2.898, 8.967, 22.132], [5.145, 6.786, 14.453], [9.564, 3.718, 21.651], [3.192, 2.03, 20.056], [9.403, 3.884, 19.444], [3.445, 1.837, 15.801], [6.524, 9.291, 17.369], [4.263, 1.97, 23.62], [0.247, 5.612, 17.121], [0.311, 0.216, 23.237], [4.317, 0.221, 21.656], [9.512, 1.97, 23.611], [2.901, 1.97, 22.14], [8.148, 5.467, 22.128], [9.51, 5.472, 23.607], [6.707, 8.963, 23.656], [5.643, 5.535, 19.346], [1.454, 1.968, 23.664], [5.562, 0.214, 23.241], [4.314, 3.717, 21.656], [7.856, 0.09, 18.12], [0.28, 5.413, 19.368], [7.033, 3.715, 21.849], [4.414, 7.281, 19.598], [5.561, 7.215, 23.234], [6.058, 2.48, 15.988], [5.562, 3.716, 23.242], [8.149, 1.967, 22.133], [6.454, 7.276, 17.523], [3.234, 5.492, 20.063], [1.784, 3.718, 21.85], [3.039, 8.913, 20.003], [10.008, 1.019, 14.257], [9.561, 7.216, 21.644], [7.034, 0.216, 21.846], [8.266, 5.586, 19.976], [0.928, 3.416, 15.235], [4.44, 0.445, 19.458], [0.309, 3.718, 23.239], [5.51, 8.768, 14.069], [2.898, 5.469, 22.134], [1.453, 5.47, 23.658], [9.565, 0.221, 21.649], [4.802, 8.78, 16.164], [4.312, 7.215, 21.65], [6.706, 1.964, 23.66], [7.009, 1.939, 17.693], [7.002, 9.768, 15.31], [5.684, 2.132, 19.348], [9.426, -0.014, 19.478], [5.361, 0.466, 17.41], [10.394, 3.59, 17.688], [5.91, 3.999, 11.672], [3.42, 7.34, 17.89], [0.309, 7.217, 23.231], [4.42, 3.741, 14.204], [1.78, 7.218, 21.839], [4.264, 8.966, 23.606], [8.148, 8.966, 22.126], [4.71, 6.732, 16.455], [0.648, 7.425, 17.955], [7.032, 7.217, 21.839], [1.455, 8.964, 23.656], [9.785, 7.211, 19.555], [9.513, 8.968, 23.601], [4.262, 5.47, 23.611], [8.797, 1.936, 19.874], [3.731, 3.618, 17.706], [5.482, 9.088, 19.214], [4.388, 0.055, 14.488], [0.36, 8.992, 19.872], [8.908, 6.166, 17.604], [4.049, 1.862, 14.019], [3.025, 0.152, 18.047], [0.605, 9.28, 13.414], [3.524, 5.586, 13.969], [4.616, 3.647, 16.149], [7.102, 5.549, 18.175], [1.057, 6.602, 11.679], [2.715, 7.306, 13.949], [5.852, 5.011, 16.725], [2.417, 2.11, 13.309], [0.276, 0.201, 17.975], [7.73, 1.125, 14.512], [3.349, 5.36, 15.774], [2.094, 4.729, 13.298], [8.366, 8.766, 19.915], [1.368, 8.163, 14.717], [3.72, -0.012, 16.266], [10.6, 1.828, 16.391]]}, "run_times": ["melt and quench of 2 cells with the learned potential PET-MAD, 64 runs (167 atoms): 2,076 to 5,847 s each on 4 vCPUs (AMD EPYC, Intel Xeon).", "r²SCAN relaxation, 128 runs (167 atoms): 122 to 1,165 s each on 16 vCPUs (AMD EPYC, Intel Xeon).", "HSE06 single point, 4 runs (167 atoms): 754 to 1,381 s each on 16 vCPUs (Intel Xeon)."]}